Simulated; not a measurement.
{"formula": "Cs2Np2PuTe6", "space_group": "C2/m", "property": "electric field gradients and quadrupole couplings", "method": {"name": "r²SCAN+rVV10", "program": "dft", "known_error": "In our tests on 74 crystals, none a known magnet or with a U, 83 quadrupole couplings lay typically 10% from the measured ones, but small ones can be far off, and in four salts with nearly degenerate d orbitals Fe's Mössbauer splittings were mostly 1.6 to 3 times too large."}, "notes": ["The gradients are for atoms at rest. Vzz is the tensor's principal value of largest size. A coupling is the size of eQVzz/h, for the isotope's tabulated quadrupole moment Q (Stone, IAEA, INDC(NDS)-0833, 2021). A site's number counts its element's sites in the structure's order.", "Spin–orbit coupling is left out, which can move the gradients at and beside Np, Pu and Te. In our tests it moved some heavy elements' by next to nothing, and Bi's in Bi₂Se₃ by over half.", "The gradients are those of the magnetic state, whose order, uneven filling of the orbitals or slight distortion can give a site a gradient or an asymmetry that the structure's symmetry forbids. Where it makes a site's atoms differ, the largest is given. An NQR line leaves out the hyperfine field of that order, which would split it.", "The remaining notes are on the crystal's structure and ground state.", "A partly filled 5f shell has several states in r²SCAN, and a calculation can end in one that is up to 0.1 eV per atom above the lowest, with another gap and another ranking of the magnetic orders. In our tests, r²SCAN's volumes for metals with moments on uranium, plutonium or americium ran from 6% too small to 15% too large.", "The ground state's moments on neptunium and plutonium are the spins alone, without the orbital moments that spin–orbit coupling brings. The real moments on neptunium and plutonium, and their order, may be quite different, and in many such metals they vanish.", "DFT can miss strong correlation in the 5f bands of neptunium and plutonium, so the real states at the Fermi level may be quite different.", "r²SCAN+rVV10 can give a metal moments that are too large, or that the real one lacks, and can choose the wrong order."], "caution": "Some of these results are doubtful; see the notes after them.", "structure": {"cell": {"a": 7.748, "b": 13.432, "c": 9.445, "beta": 106.17}, "sites": [["Cs", "4g", 0, 0.1672, 0], ["Np", "4h", 0, 0.3326, 0.5], ["Pu", "2c", 0, 0, 0.5], ["Te", "4i", 0.2662, 0, 0.3082], ["Te", "8j", 0.2316, 0.1636, 0.6933]], "relaxed_in": "r²SCAN+rVV10", "starting_structure": "a calculated one from the Alexandria database"}, "values": {"sites": {"Cs": {"Vzz_1e21_V_per_m2": -8.12, "asymmetry": 0.05, "Vzz_axis": "at 43° to its shortest bond (to Te)", "isotope": "133Cs", "quadrupole_coupling_size_MHz": 0.673, "highest_NQR_line_MHz": 0.144}, "Np": {"Vzz_1e21_V_per_m2": null}, "Pu": {"Vzz_1e21_V_per_m2": null}, "Te1": {"Vzz_1e21_V_per_m2": 2.6, "asymmetry": 0.13}, "Te2": {"Vzz_1e21_V_per_m2": 2.37, "asymmetry": 0.23}}}, "ground_state": {"method": "r²SCAN+rVV10", "program": "dft", "energy_above_hull_meV_per_atom": 14, "magnetic_order": "ferromagnetic"}, "notes_on_the_results": {"notes": ["In 10²¹ V/m², Vzz comes out as +4.79 (asymmetry 0.09) at Np and −17.1 (asymmetry 0.00) at Pu. That isn't given as a value, since the f shell may be partly filled, and this calculation can't be relied on for which of its orbitals are filled.", "At Te1 and Te2, a coarser mesh of k-points may change the gradient by up to a quarter, or by 0.04 × 10²¹ V/m² where it is small.", "The remaining notes are on the crystal's structure and ground state.", "The ground state's bands, in r²SCAN+rVV10, touch or overlap only slightly, and that functional can close a real gap.", "Spin–orbit coupling takes the ground state's density of states at the Fermi level from 0.10 to 0.33 per eV per atom."]}, "run_times": {"this_property": ["r²SCAN+rVV10 single point with electric field gradients, with its SCF unconverged, 2 runs (11 atoms, 450 k-points, spin-polarised): 17 to 26 min each on 16 vCPUs (Intel Xeon).", "r²SCAN+rVV10 single point with electric field gradients (11 atoms, 450 k-points, spin-polarised): 26 min on 32 vCPUs (Intel Xeon).", "r²SCAN+rVV10 single point with electric field gradients (11 atoms, 245 k-points, spin-polarised): 27 min on 16 vCPUs (Intel Xeon).", "Together these used 32 vCPU-hours."]}}